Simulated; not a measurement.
{"material": "amorphous Zr₁O₁.₄₅N₀.₃₆ on SiGe", "family": "amorphous insulators on silicon, germanium and other cubic channels", "design": {"channel": "SiGe", "host": "Zr", "guest": null, "share": 0.4, "nitrogen": 0.2}, "what": "one periodic stack of amorphous Zr₁O₁.₄₅N₀.₃₆ and SiGe(001), with two interfaces", "formula": "Zr42Ge44N18O73Si44", "method": "A stack is periodic, with two abrupt interfaces on SiGe(001), and has no native oxide, interlayer, hydrogen or fixed charge. The insulator has just enough extra anions to take the electrons of the faces' cut bonds. The channel is an unstrained, ordered cell of eight atoms, and not a random alloy. The insulator was melted and quenched between the faces by the learned potential PET-MAD, with every mass set to 25 u, under restraints that keep the channel whole, its back bonds free of anions, the anions apart and the film unpolarised. Then r²SCAN relaxed it for up to about eight steps at one k-point, with the channel's inner planes held, and lined up the two sides by the potentials at their atoms. The insulator's edges are medians over 6 cells of the glass alone, which PET-MAD quenched and r²SCAN relaxed. They are from PBE0 with 1/ε∞ of exact exchange, in one snapshot of PET-MAD's zero-point and 300 K vibrations. The channel's edges are HSE06's at r²SCAN's lattice, with the valence edge raised as spin–orbit coupling raises r²SCAN's. The code is our DFT code, but for the channel's lattice and spin–orbit shift and the glass's ε∞, which are VASP's.", "check_against_measurements": {"summary": "This method failed its check, against internal photoemission from one group on 12 channels and photoemission from seven groups on silicon. Between channels, a change in the insulator's conduction edge over the channel's valence edge was 0.68 eV off (root mean square), where 0.5 was allowed and predicting no change gives 0.70. A change of insulator was 0.69 eV off for electrons, against 0.64, and 0.87 for holes, against 0.92. Without silica, both were about twice as far off as predicting no change. Against internal photoemission, the conduction edges of insulators other than silica lay 0.5 eV too low on silicon, on average, and 0.5 eV too high on germanium. Barriers for holes were 0.7 eV too high on average, and Al₂O₃'s and HfO₂'s on silicon 0.9 to 2.3 eV too high. Nine of the alloy channels weren't compared, SiGe among them. The channel's gap, which the barrier for electrons subtracts, is unchecked, as are the density, the permittivity and the bonds.", "properties": {}}, "caveats": ["The potential feels no long-range field, and it sets where the ions near the interface end up, and so the interface's dipole. Melting eight pairs again in r²SCAN moved their mean barriers by up to 0.7 eV, and the standard errors leave that out.", "A stack has a gap if r²SCAN gives it over 0.3 eV at its one k-point. The others are averaged in, and the mean is unsound if they are the majority.", "By our own rule, a cell is partly crystallised if its cations' strongest Bragg peak is over half a perfect crystal's. Glassy ones have 0.15 to 0.4 of it, and some lie between.", "The hybrid's gaps of these glasses can miss those of real films by about 2 eV either way. Silica's is 9.9 eV against a measured 8.9 (Afanas'ev and Stesmans, 2000)."], "this_stack": {"electron_barrier_ev": 0.876, "hole_barrier_ev": 2.382, "r2scan_gap_at_one_k_point_ev": 0.552}, "mean_of_all_stacks": {"electron_barrier_ev": 1.095, "hole_barrier_ev": 2.163, "percent_with_a_gap": 70.0}, "partly_crystallised": false, "strongest_bragg_peak_of_the_cations": 0.263, "mean_atom_of_the_channel_faces": {"bonds_to_insulator_anions": 1.938, "bonds_to_insulator_cations": 0.0, "bonds_along_the_face": 0.0, "share_with_under_four_bonds": 0.125}, "largest_force_left_ev_angstrom": 0.314, "quench_ps": 13.8, "structure_from_learned_potential": {"lattice_angstrom": [[11.106, 0.0, 0.0], [0.0, 11.106, 0.0], [0.0, 0.0, 30.302]], "sites_fractional": [["Si", 0.0192, 0.0127, 0.4577], ["Ge", 0.2181, 0.2295, 0.4633], ["Si", 0.0486, 0.4997, 0.4636], ["Ge", 0.2567, 0.715, 0.4622], ["Si", 0.5153, 0.0307, 0.4571], ["Ge", 0.715, 0.229, 0.4579], ["Si", 0.5282, 0.5154, 0.4616], ["Ge", 0.7264, 0.7378, 0.4553], ["Si", 0.1286, 0.3715, 0.4107], ["Ge", 0.3699, 0.1283, 0.4134], ["Si", 0.1316, 0.8679, 0.4181], ["Ge", 0.3912, 0.6148, 0.4116], ["Si", 0.6213, 0.3779, 0.4122], ["Ge", 0.8729, 0.1165, 0.4125], ["Si", 0.6192, 0.886, 0.411], ["Ge", 0.8903, 0.6164, 0.4199], ["Si", 0.9989, 0.2486, 0.3677], ["Ge", 0.2459, 0.9975, 0.3684], ["Si", 0.0044, 0.7479, 0.3705], ["Ge", 0.2509, 0.4996, 0.3662], ["Si", 0.499, 0.2511, 0.3676], ["Ge", 0.7473, 0.9994, 0.3647], ["Si", 0.5029, 0.753, 0.3667], ["Ge", 0.7536, 0.5036, 0.369], ["Si", 0.1223, 0.125, 0.3207], ["Ge", 0.3778, 0.375, 0.3207], ["Si", 0.1223, 0.625, 0.3207], ["Ge", 0.3778, 0.875, 0.3207], ["Si", 0.6223, 0.125, 0.3207], ["Ge", 0.8778, 0.375, 0.3207], ["Si", 0.6223, 0.625, 0.3207], ["Ge", 0.8778, 0.875, 0.3207], ["Si", 0.0027, 0.0, 0.2749], ["Ge", 0.2472, 0.25, 0.2749], ["Si", 0.0027, 0.5, 0.2749], ["Ge", 0.2472, 0.75, 0.2749], ["Si", 0.5027, 0.0, 0.2749], ["Ge", 0.7472, 0.25, 0.2749], ["Si", 0.5027, 0.5, 0.2749], ["Ge", 0.7472, 0.75, 0.2749], ["Si", 0.1223, 0.375, 0.2291], ["Ge", 0.3778, 0.125, 0.2291], ["Si", 0.1223, 0.875, 0.2291], ["Ge", 0.3778, 0.625, 0.2291], ["Si", 0.6223, 0.375, 0.2291], ["Ge", 0.8778, 0.125, 0.2291], ["Si", 0.6223, 0.875, 0.2291], ["Ge", 0.8778, 0.625, 0.2291], ["Si", 0.0027, 0.25, 0.1833], ["Ge", 0.2472, 0.0, 0.1833], ["Si", 0.0027, 0.75, 0.1833], ["Ge", 0.2472, 0.5, 0.1833], ["Si", 0.5027, 0.25, 0.1833], ["Ge", 0.7472, 0.0, 0.1833], ["Si", 0.5027, 0.75, 0.1833], ["Ge", 0.7472, 0.5, 0.1833], ["Si", 0.1223, 0.125, 0.1374], ["Ge", 0.3778, 0.375, 0.1374], ["Si", 0.1223, 0.625, 0.1374], ["Ge", 0.3778, 0.875, 0.1374], ["Si", 0.6223, 0.125, 0.1374], ["Ge", 0.8778, 0.375, 0.1374], ["Si", 0.6223, 0.625, 0.1374], ["Ge", 0.8778, 0.875, 0.1374], ["Si", 0.0012, 0.9983, 0.0908], ["Ge", 0.254, 0.2442, 0.0884], ["Si", 0.0115, 0.4919, 0.0902], ["Ge", 0.2506, 0.7488, 0.092], ["Si", 0.5078, 0.0009, 0.0866], ["Ge", 0.7504, 0.242, 0.093], ["Si", 0.5034, 0.5024, 0.096], ["Ge", 0.7565, 0.746, 0.0882], ["Si", 0.126, 0.3654, 0.0417], ["Ge", 0.3977, 0.1401, 0.0356], ["Si", 0.122, 0.8673, 0.0458], ["Ge", 0.3972, 0.6341, 0.0505], ["Si", 0.6197, 0.3743, 0.0536], ["Ge", 0.906, 0.1556, 0.0452], ["Si", 0.6349, 0.8738, 0.0402], ["Ge", 0.9091, 0.6246, 0.0404], ["Si", 0.0692, 0.2535, 0.9747], ["Ge", 0.233, 0.0156, 0.0026], ["Si", 0.0635, 0.7096, 0.9897], ["Ge", 0.2703, 0.5019, 0.0076], ["Si", 0.4916, 0.3251, 0.9932], ["Ge", 0.7862, 0.0059, 0.0088], ["Si", 0.5409, 0.7189, 0.9976], ["Ge", 0.7392, 0.5131, 0.0143], ["Zr", 0.8615, 0.4424, 0.547], ["Zr", 0.9712, 0.08, 0.7309], ["O", 0.3578, 0.8513, 0.8773], ["O", 0.7707, 0.9531, 0.8215], ["O", 0.5606, 0.9128, 0.7598], ["O", 0.2241, 0.0201, 0.6421], ["O", 0.7011, 0.4493, 0.5768], ["O", 0.999, 0.236, 0.6824], ["O", 0.7276, 0.2345, 0.6343], ["N", 0.1045, 0.1035, 0.9797], ["O", 0.8004, 0.2916, 0.5042], ["O", 0.2597, 0.3963, 0.8506], ["O", 0.9772, 0.9923, 0.8798], ["O", 0.2017, 0.2931, 0.6222], ["O", 0.7427, 0.4053, 0.8829], ["O", 0.935, 0.5992, 0.5664], ["N", 0.3839, 0.4215, 0.97], ["O", 0.7429, 0.8053, 0.5076], ["Zr", 0.0068, 0.666, 0.8797], ["Zr", 0.8267, 0.9016, 0.5516], ["Zr", 0.0171, 0.662, 0.6183], ["O", 0.1863, 0.6985, 0.8746], ["Zr", 0.3224, 0.1681, 0.651], ["O", 0.2247, 0.7877, 0.7427], ["Zr", 0.5565, 0.7342, 0.7591], ["O", 0.4945, 0.127, 0.6495], ["O", 0.9466, 0.6713, 0.7432], ["O", 0.2537, 0.5928, 0.7949], ["O", 0.2361, 0.9208, 0.9499], ["O", 0.0382, 0.0991, 0.5795], ["Zr", 0.6119, 0.3377, 0.7651], ["O", 0.4446, 0.9332, 0.4875], ["Zr", 0.3072, 0.1919, 0.7605], ["O", 0.0509, 0.4389, 0.7431], ["Zr", 0.2546, 0.7823, 0.8196], ["Zr", 0.408, 0.873, 0.5472], ["Zr", 0.9426, 0.1753, 0.5255], ["O", 0.6854, 0.0052, 0.6705], ["N", 0.7776, 0.4446, 0.7573], ["Zr", 0.6184, 0.0598, 0.8037], ["N", 0.3367, 0.0547, 0.713], ["O", 0.7137, 0.8743, 0.6052], ["N", 0.028, 0.7705, 0.9391], ["Zr", 0.7455, 0.5532, 0.8293], ["O", 0.5777, 0.5065, 0.8014], ["O", 0.2268, 0.5338, 0.7013], ["O", 0.0016, 0.9759, 0.7874], ["Zr", 0.3047, 0.3074, 0.9022], ["O", 0.2884, 0.2948, 0.699], ["N", 0.954, 0.3114, 0.5801], ["Zr", 0.9324, 0.3471, 0.7812], ["O", 0.9198, 0.4805, 0.8305], ["O", 0.6757, 0.7537, 0.6962], ["O", 0.8593, 0.9096, 0.7297], ["N", 0.0263, 0.4089, 0.5075], ["Zr", 0.5367, 0.7846, 0.8835], ["O", 0.9408, 0.9759, 0.5024], ["Zr", 0.9038, 0.1806, 0.6251], ["O", 0.0652, 0.7406, 0.8092], ["O", 0.3422, 0.7087, 0.5148], ["Zr", 0.8998, 0.8205, 0.7891], ["O", 0.5009, 0.0073, 0.5729], ["Zr", 0.6124, 0.2594, 0.8874], ["Zr", 0.1119, 0.9446, 0.5981], ["Zr", 0.9169, 0.3645, 0.8933], ["O", 0.2185, 0.1504, 0.8741], ["N", 0.192, 0.6281, 0.9782], ["O", 0.9809, 0.5199, 0.9135], ["Zr", 0.6163, 0.3853, 0.6285], ["O", 0.4474, 0.7267, 0.8118], ["O", 0.3892, 0.6068, 0.8895], ["Zr", 0.083, 0.0986, 0.8295], ["O", 0.4932, 0.2896, 0.5875], ["O", 0.5503, 0.3698, 0.6958], ["N", 0.6423, 0.235, 0.8215], ["O", 0.4753, 0.7315, 0.5878], ["Zr", 0.2731, 0.8793, 0.6884], ["O", 0.2322, 0.524, 0.5725], ["Zr", 0.7812, 0.9701, 0.8899], ["O", 0.7243, 0.1281, 0.9061], ["Zr", 0.1503, 0.3666, 0.56], ["O", 0.7274, 0.6906, 0.776], ["O", 0.6853, 0.5477, 0.6601], ["O", 0.9388, 0.2721, 0.9505], ["Zr", 0.0417, 0.9594, 0.9392], ["O", 0.9609, 0.8384, 0.5914], ["O", 0.16, 0.3213, 0.9404], ["Zr", 0.8194, 0.8749, 0.6649], ["O", 0.444, 0.8418, 0.6757], ["Zr", 0.5269, 0.0189, 0.7045], ["O", 0.1408, 0.6092, 0.4763], ["O", 0.4791, 0.3989, 0.8797], ["Zr", 0.3659, 0.0355, 0.8636], ["N", 0.5799, 0.1536, 0.4842], ["O", 0.55, 0.9696, 0.8582], ["O", 0.4158, 0.1053, 0.8061], ["Zr", 0.6423, 0.0648, 0.6071], ["O", 0.6286, 0.6174, 0.4737], ["N", 0.4665, 0.7371, 0.949], ["Zr", 0.3958, 0.4529, 0.7126], ["O", 0.8646, 0.9653, 0.9593], ["O", 0.4415, 0.1735, 0.9015], ["O", 0.1537, 0.7922, 0.6431], ["Zr", 0.5495, 0.6782, 0.6505], ["Zr", 0.4612, 0.2792, 0.5242], ["O", 0.4791, 0.6233, 0.7134], ["O", 0.4669, 0.5234, 0.6257], ["Zr", 0.3954, 0.5008, 0.8275], ["Zr", 0.3982, 0.5734, 0.5603], ["O", 0.2207, 0.9606, 0.8242], ["O", 0.948, 0.0138, 0.6607], ["O", 0.6265, 0.622, 0.8779], ["N", 0.7998, 0.0828, 0.5685], ["N", 0.4711, 0.4617, 0.5102], ["Zr", 0.7916, 0.6019, 0.715], ["O", 0.9717, 0.2506, 0.8431], ["O", 0.8579, 0.1881, 0.7572], ["N", 0.1221, 0.1782, 0.7688], ["O", 0.6822, 0.8439, 0.9144], ["N", 0.0883, 0.136, 0.4791], ["Zr", 0.5244, 0.5295, 0.9275], ["Zr", 0.2805, 0.7386, 0.9304], ["O", 0.8524, 0.7155, 0.8476], ["O", 0.8874, 0.6995, 0.6612], ["N", 0.4078, 0.3691, 0.771], ["O", 0.582, 0.1524, 0.7432], ["O", 0.0378, 0.4985, 0.644], ["N", 0.2757, 0.2728, 0.5198], ["Zr", 0.1255, 0.6166, 0.75], ["Zr", 0.1162, 0.3774, 0.6797], ["O", 0.2371, 0.9109, 0.5555], ["O", 0.5926, 0.3366, 0.9536], ["N", 0.6313, 0.5979, 0.9834]]}, "structure_after_r2scan": {"lattice_angstrom": [[11.106, 0.0, 0.0], [0.0, 11.106, 0.0], [0.0, 0.0, 30.302]], "sites_fractional": [["Si", 0.007, 0.0072, 0.4615], ["Ge", 0.2054, 0.2246, 0.4648], ["Si", 0.0423, 0.507, 0.4618], ["Ge", 0.2507, 0.7197, 0.4583], ["Si", 0.5115, 0.0282, 0.4537], ["Ge", 0.7162, 0.2259, 0.4564], ["Si", 0.5241, 0.5151, 0.4589], ["Ge", 0.7193, 0.7391, 0.4539], ["Si", 0.1227, 0.3697, 0.4118], ["Ge", 0.3623, 0.1283, 0.4133], ["Si", 0.1256, 0.8707, 0.4187], ["Ge", 0.3868, 0.6158, 0.4101], ["Si", 0.6207, 0.3743, 0.4116], ["Ge", 0.8716, 0.1116, 0.4126], ["Si", 0.6169, 0.8846, 0.4091], ["Ge", 0.884, 0.6202, 0.4198], ["Si", 0.9968, 0.2464, 0.3675], ["Ge", 0.242, 0.9961, 0.3676], ["Si", 0.0025, 0.7479, 0.3701], ["Ge", 0.2476, 0.4953, 0.366], ["Si", 0.4959, 0.2494, 0.3672], ["Ge", 0.7462, 0.9977, 0.3637], ["Si", 0.5006, 0.7514, 0.3654], ["Ge", 0.7511, 0.5023, 0.3684], ["Si", 0.1223, 0.125, 0.3207], ["Ge", 0.3778, 0.375, 0.3207], ["Si", 0.1223, 0.625, 0.3207], ["Ge", 0.3778, 0.875, 0.3207], ["Si", 0.6223, 0.125, 0.3207], ["Ge", 0.8778, 0.375, 0.3207], ["Si", 0.6223, 0.625, 0.3207], ["Ge", 0.8778, 0.875, 0.3207], ["Si", 0.0027, 0.0, 0.2749], ["Ge", 0.2472, 0.25, 0.2749], ["Si", 0.0027, 0.5, 0.2749], ["Ge", 0.2472, 0.75, 0.2749], ["Si", 0.5027, 0.0, 0.2749], ["Ge", 0.7472, 0.25, 0.2749], ["Si", 0.5027, 0.5, 0.2749], ["Ge", 0.7472, 0.75, 0.2749], ["Si", 0.1223, 0.375, 0.2291], ["Ge", 0.3778, 0.125, 0.2291], ["Si", 0.1223, 0.875, 0.2291], ["Ge", 0.3778, 0.625, 0.2291], ["Si", 0.6223, 0.375, 0.2291], ["Ge", 0.8778, 0.125, 0.2291], ["Si", 0.6223, 0.875, 0.2291], ["Ge", 0.8778, 0.625, 0.2291], ["Si", 0.0027, 0.25, 0.1833], ["Ge", 0.2472, 0.0, 0.1833], ["Si", 0.0027, 0.75, 0.1833], ["Ge", 0.2472, 0.5, 0.1833], ["Si", 0.5027, 0.25, 0.1833], ["Ge", 0.7472, 0.0, 0.1833], ["Si", 0.5027, 0.75, 0.1833], ["Ge", 0.7472, 0.5, 0.1833], ["Si", 0.1223, 0.125, 0.1374], ["Ge", 0.3778, 0.375, 0.1374], ["Si", 0.1223, 0.625, 0.1374], ["Ge", 0.3778, 0.875, 0.1374], ["Si", 0.6223, 0.125, 0.1374], ["Ge", 0.8778, 0.375, 0.1374], ["Si", 0.6223, 0.625, 0.1374], ["Ge", 0.8778, 0.875, 0.1374], ["Si", 0.9976, 0.0005, 0.0911], ["Ge", 0.2505, 0.247, 0.0882], ["Si", 0.007, 0.4943, 0.0906], ["Ge", 0.2477, 0.7515, 0.0923], ["Si", 0.5035, 0.0044, 0.0868], ["Ge", 0.7466, 0.2439, 0.0932], ["Si", 0.5002, 0.5064, 0.0957], ["Ge", 0.7532, 0.7486, 0.0887], ["Si", 0.1215, 0.3697, 0.042], ["Ge", 0.3918, 0.1431, 0.0344], ["Si", 0.117, 0.8701, 0.0462], ["Ge", 0.3923, 0.6376, 0.0493], ["Si", 0.6136, 0.3736, 0.0532], ["Ge", 0.9058, 0.1622, 0.0456], ["Si", 0.6285, 0.8755, 0.0404], ["Ge", 0.9028, 0.6263, 0.0412], ["Si", 0.0608, 0.2581, 0.9762], ["Ge", 0.2236, 0.0186, 0.0032], ["Si", 0.0533, 0.7153, 0.9907], ["Ge", 0.2625, 0.5075, 0.0073], ["Si", 0.4827, 0.3321, 0.9929], ["Ge", 0.7865, 0.008, 0.0122], ["Si", 0.5353, 0.7224, 0.9963], ["Ge", 0.7277, 0.5199, 0.0167], ["Zr", 0.8588, 0.4423, 0.5459], ["Zr", 0.9508, 0.0828, 0.7329], ["O", 0.3472, 0.8602, 0.8782], ["O", 0.7579, 0.9577, 0.8223], ["O", 0.5444, 0.9275, 0.755], ["O", 0.201, 0.0141, 0.6399], ["O", 0.6984, 0.4667, 0.574], ["O", 0.984, 0.2418, 0.6849], ["O", 0.7206, 0.2541, 0.6362], ["N", 0.0953, 0.1065, 0.9795], ["O", 0.7954, 0.2853, 0.5051], ["O", 0.2475, 0.393, 0.8489], ["O", 0.9667, 0.9917, 0.8808], ["O", 0.1776, 0.306, 0.6235], ["O", 0.7208, 0.4146, 0.8851], ["O", 0.9304, 0.5961, 0.5694], ["N", 0.3748, 0.4263, 0.9696], ["O", 0.7239, 0.8069, 0.5068], ["Zr", 0.9929, 0.6744, 0.8818], ["Zr", 0.792, 0.8887, 0.5572], ["Zr", 0.9952, 0.6685, 0.6226], ["O", 0.1725, 0.71, 0.8769], ["Zr", 0.283, 0.1705, 0.6531], ["O", 0.2053, 0.7911, 0.7412], ["Zr", 0.5366, 0.7475, 0.7543], ["O", 0.4557, 0.1483, 0.6467], ["O", 0.9301, 0.6772, 0.7463], ["O", 0.2428, 0.601, 0.7958], ["O", 0.2242, 0.9185, 0.9517], ["O", 0.0214, 0.0972, 0.584], ["Zr", 0.596, 0.3448, 0.7625], ["O", 0.4423, 0.9315, 0.4848], ["Zr", 0.2847, 0.2026, 0.7605], ["O", 0.0395, 0.4432, 0.7473], ["Zr", 0.2419, 0.7871, 0.8208], ["Zr", 0.3954, 0.8798, 0.5441], ["Zr", 0.9237, 0.1604, 0.5295], ["O", 0.649, 0.0129, 0.6596], ["N", 0.7636, 0.4497, 0.7553], ["Zr", 0.6091, 0.0662, 0.7996], ["N", 0.3107, 0.061, 0.7123], ["O", 0.6928, 0.8168, 0.6096], ["N", 0.0052, 0.7736, 0.9416], ["Zr", 0.7281, 0.5581, 0.8279], ["O", 0.563, 0.5041, 0.8028], ["O", 0.2069, 0.5421, 0.7004], ["O", 0.9873, 0.9782, 0.7884], ["Zr", 0.2943, 0.3104, 0.9027], ["O", 0.2646, 0.3035, 0.7005], ["N", 0.9447, 0.3081, 0.5791], ["Zr", 0.9168, 0.3465, 0.7819], ["O", 0.8944, 0.4741, 0.8304], ["O", 0.6586, 0.7655, 0.6971], ["O", 0.8322, 0.9178, 0.7327], ["N", 0.0245, 0.422, 0.5073], ["Zr", 0.5253, 0.7941, 0.8806], ["O", 0.9254, 0.97, 0.506], ["Zr", 0.8905, 0.1861, 0.6285], ["O", 0.0532, 0.7442, 0.8106], ["O", 0.3327, 0.714, 0.5112], ["Zr", 0.8843, 0.8258, 0.7904], ["O", 0.4957, 0.0084, 0.5708], ["Zr", 0.598, 0.264, 0.8858], ["Zr", 0.0985, 0.9381, 0.5929], ["Zr", 0.8959, 0.3665, 0.8937], ["O", 0.2056, 0.1533, 0.8743], ["N", 0.1811, 0.6343, 0.978], ["O", 0.9733, 0.5201, 0.9104], ["Zr", 0.6156, 0.4096, 0.6267], ["O", 0.4356, 0.744, 0.8098], ["O", 0.3785, 0.6137, 0.8872], ["Zr", 0.0687, 0.1014, 0.8313], ["O", 0.5283, 0.2773, 0.5782], ["O", 0.5349, 0.384, 0.6928], ["N", 0.6256, 0.2413, 0.8194], ["O", 0.4558, 0.7417, 0.5844], ["Zr", 0.2553, 0.8791, 0.6866], ["O", 0.2294, 0.5181, 0.5711], ["Zr", 0.7711, 0.9813, 0.89], ["O", 0.7226, 0.1441, 0.9037], ["Zr", 0.1428, 0.3651, 0.5572], ["O", 0.7039, 0.6943, 0.7755], ["O", 0.6817, 0.5631, 0.6581], ["O", 0.9314, 0.2813, 0.9515], ["Zr", 0.0306, 0.961, 0.9408], ["O", 0.9418, 0.8393, 0.5909], ["O", 0.1549, 0.323, 0.9423], ["Zr", 0.7893, 0.8874, 0.6679], ["O", 0.4282, 0.8518, 0.6747], ["Zr", 0.5026, 0.0332, 0.7004], ["O", 0.1339, 0.6173, 0.4728], ["O", 0.4637, 0.4038, 0.8798], ["Zr", 0.3547, 0.0425, 0.8606], ["N", 0.5765, 0.152, 0.4803], ["O", 0.5366, 0.9805, 0.8542], ["O", 0.4, 0.1164, 0.8032], ["Zr", 0.6099, 0.1151, 0.6018], ["O", 0.6252, 0.6154, 0.4712], ["N", 0.462, 0.736, 0.9471], ["Zr", 0.3803, 0.4638, 0.7104], ["O", 0.8518, 0.9744, 0.9596], ["O", 0.4292, 0.1773, 0.9007], ["O", 0.1406, 0.7894, 0.6389], ["Zr", 0.5554, 0.7006, 0.6426], ["Zr", 0.4594, 0.2793, 0.5177], ["O", 0.4659, 0.6309, 0.7098], ["O", 0.4711, 0.5338, 0.6176], ["Zr", 0.3793, 0.4999, 0.8267], ["Zr", 0.3886, 0.5793, 0.5561], ["O", 0.2096, 0.966, 0.823], ["O", 0.9191, 0.0231, 0.6649], ["O", 0.6145, 0.632, 0.8763], ["N", 0.7798, 0.073, 0.5736], ["N", 0.463, 0.4629, 0.5072], ["Zr", 0.7788, 0.6098, 0.7158], ["O", 0.9532, 0.2502, 0.8446], ["O", 0.8354, 0.189, 0.7585], ["N", 0.1002, 0.1856, 0.7707], ["O", 0.6652, 0.8586, 0.913], ["N", 0.0746, 0.1324, 0.4832], ["Zr", 0.5195, 0.5363, 0.9254], ["Zr", 0.2763, 0.7411, 0.9311], ["O", 0.8395, 0.7169, 0.8469], ["O", 0.8742, 0.7226, 0.6661], ["N", 0.3933, 0.378, 0.7686], ["O", 0.5695, 0.1612, 0.7392], ["O", 0.99, 0.5112, 0.6554], ["N", 0.2728, 0.2694, 0.5201], ["Zr", 0.1089, 0.6223, 0.7522], ["Zr", 0.0934, 0.3907, 0.6817], ["O", 0.2235, 0.9204, 0.5494], ["O", 0.5811, 0.3383, 0.9529], ["N", 0.6241, 0.6006, 0.9828]]}, "definitions": "The barrier for holes is the channel's valence edge less the insulator's, and that for electrons is the insulator's conduction edge less the channel's. By our own rule, the glass's valence edge passes over one filled level for every 20 anions, which in oxides usually puts it 0.2 to 0.7 eV under the highest, and with nitrogen can put it further. Its conduction edge passes over up to as many empty levels that are spread over fewer than ten atoms.", "run_times": ["r²SCAN and HSE06 on the channel's crystal in our DFT code (8 atoms): 40 s on 16 vCPUs (AMD EPYC).", "melt, quench and vibrations of the glass with PET-MAD, 6 runs (101 atoms): 2,112 to 2,162 s each on 4 vCPUs (AMD EPYC).", "r²SCAN relaxation of the glass in our DFT code, 6 runs (101 atoms): 88 to 740 s each on 16 vCPUs (AMD EPYC).", "levels of the glass in our DFT code, once with HSE06 and twice with dielectric-dependent PBE0, 6 runs (101 atoms): 194 to 850 s each on 16 vCPUs (AMD EPYC, Intel Xeon).", "melt and quench of the insulator on the channel with PET-MAD, 10 runs (221 atoms): 585 to 2,025 s each on 16 vCPUs (AMD EPYC, Intel Xeon).", "r²SCAN relaxation of the stack in our DFT code, 10 runs (221 atoms): 168 to 364 s each on 16 vCPUs (AMD EPYC)."]}